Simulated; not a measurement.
{"film": "amorphous In–Ga–Zn oxide (In:Ga:Zn = 2:1:2)", "defect": "one added H", "method": "Plane-wave PAW DFT in VASP 6.6.1, with the potentials In_d, Ga_d_GW, Zn, O and H, at 450 eV, in a periodic amorphous cell of about 72 metal atoms, made self-consistent at the one k-point (¼, ¼, ¼). Each run begins with a rough one in PBEsol, which in a charged cell gives a BRMIX warning, as it starts from neutral atoms. Every run is a single point at a structure that r²SCAN relaxed in our DFT code, in a cell that a learned potential had quenched. A defect's structure is a minimum from a search about one site. It needn't be the lowest there, nor its charge the stable one. The cell has one defect for about 100 O, and a uniform background cancels any charge. Its O are matched to the perfect film's by the least movement, which also names any vacant site, and a distance from the defect is from the nearest of that site and its H. The O K edge is the absorption of X-rays by one O's 1s electron, in the dipole approximation, as the mean of three polarisations. The cell is made self-consistent, without spin, with a whole 1s electron or half of one taken from that O and from the cell, in the meta-GGA r²SCAN or LAK. With that density held, the empty levels are found at four special k-points. A line's energy is its level, plus the cost in total energy of the whole hole in the same functional, plus one constant for each method, which puts crystalline ZnO's highest peak at 537.6 eV, the median of seven published spectra, which span 1.1 eV. Lines are Gaussians, 1 eV wide at half height, and there are no vibrations or excitations of a second electron. Everything is for 528 to 548 eV. The edge is where the cross-section first reaches 0.25 Mb, the mean energy is weighted by it, and a peak is a maximum that stands out by 3% of the highest. An initial-state shift is the depth of r²SCAN's 1s level with no hole, less the mean in the perfect cell. For that, the levels of the half of the atoms that lie furthest from the defect are aligned with the perfect cell's. The O is the hydroxyl's, or at a vacancy the one within 4 Å whose level the vacancy changes most, up or down. It's compared with the O at the same site of the perfect film. A film's spectrum would be the mean over all its O. The initial-state shifts aren't corrected for the charged defect's periodic images or background. In, Ga and Zn count as bonded to O within 2.65, 2.35 and 2.5 Å, and to H within 2.45, 2.2 and 2.25, and H to O within 1.3.", "film's_making": "The film is modelled by 7 cubic, periodic and stoichiometric cells of 161 atoms, with no surface and no hydrogen of their own. A learned potential cooled each from a melt, at 10 K/ps from 1,900 to 700 K, at no pressure. 1 more of this film's cells was dropped for beginning to crystallise. r²SCAN relaxed the cells to zero pressure, though a cube keeps a shear stress of about 1 GPa, and aged them: it put a vacancy (neutral, and +2) or a proton at each O, or a hydride beside each metal atom, relaxed, undid that and relaxed again, and kept any form that was over 0.04 eV lower with no O–O or metal–metal bond. A wider search can still find lower ones. A sputtered or ALD film isn't made so, and its structure may differ.", "known_errors": "At three sites in r²SCAN with a whole hole, a 3×3×3 mesh in place of the four k-points changed the cross-section by 1% on average, and moved the edge and peaks by at most 0.1 eV, though a faint peak can come or go. No larger cell was tried, and no second code has repeated a spectrum.", "lab_check": "Six measured peaks of crystalline β-Ga₂O₃, In₂O₃ and Mg(OH)₂ were compared with our nearest ones. On the scale that we had fixed beforehand, from the highest peaks of ZnO and MgO, r²SCAN's with a whole hole were 1.0 eV off on average, or 30% of the peaks' spacing, which misses our bar of 15%. That matched different peaks of MgO, so after seeing the spectra we set the scale here on ZnO alone. On it the miss is 0.5 eV (15%) with a whole hole in either functional, which is no fresh test. Half a hole does as well on the oxides, but gives no separate first peak in the hydroxide. The heights weren't checked, and we found no measured spectrum of a film like these or of a defect.", "series": "O K edges: added H atoms in amorphous In–Ga–Zn oxide (In:Ga:Zn = 2:1:2)", "cell": {"name": "cell 5, site 157", "atoms_with_no_defect": "In28 Ga14 Zn28 O91", "side_Å": 12.76, "film's_density_g/cm³": 6.03}, "charge": "+1", "hydrogen_is": "a hydroxyl", "atoms_within_4_Å_of_the_defect_or_described_below,_by_their_numbers_in_this_cell,_xyz_in_Å": "H 161: 0.00 0.00 0.00; O 98: -1.02 0.05 0.15; O 138: 1.47 -0.05 -0.06; In 9: 1.65 1.63 1.19; In 13: -1.96 -1.16 -1.47; Ga 39: -2.16 1.66 -0.06; In 7: -1.37 0.19 2.43; O 140: -0.16 2.00 2.09; In 12: 2.13 0.44 -2.01; O 157: 0.68 1.90 -2.23; In 18: 2.60 -1.89 0.23; O 76: -2.68 0.92 -1.66; O 112: -0.82 -3.03 -1.19; O 79: -0.10 -1.24 3.29; O 91: -2.93 1.33 1.60; O 119: 1.41 -3.15 1.32; O 111: -2.84 -1.60 1.74; O 152: 2.57 0.77 2.77; O 74: -1.16 -1.43 -3.42; O 135: 3.06 -1.54 -1.85; O 78: 2.20 3.25 0.10", "O": "atom 98", "is": "a hydroxyl's O", "neighbours_(and_how_many_O_each_metal_has)": "Ga at 1.98 Å (4 O), In at 2.24 Å (5 O), In at 2.31 Å (6 O); H at 1.031 Å", "from_the_defect_Å": 1.03, "in_the_perfect_film": "Ga at 1.89 Å (4 O), In at 2.20 Å (5 O), In at 2.23 Å (6 O), In at 2.35 Å (5 O)", "moved_from_there_Å": 0.35, "initial-state_shift_in_r²SCAN_eV": 0.79, "of_which_the_change_from_the_perfect_film_eV": 0.78, "absorption_in_the_perfect_film": {"cross-section_in_Mb_at_every_0.5_eV_from_528_eV": {"r²SCAN, whole hole": "0.00 0.00 0.00 0.00 0.00 0.02 0.09 0.25 0.53 0.79 1.01 1.04 0.90 0.75 0.66 0.63 0.60 0.58 0.59 0.55 0.51 0.54 0.57 0.58 0.58 0.51 0.42 0.38 0.38 0.43 0.47 0.48 0.48 0.52 0.51 0.46 0.45 0.48 0.50 0.50 0.50", "r²SCAN, half a hole": "0.00 0.00 0.00 0.00 0.02 0.06 0.14 0.31 0.52 0.79 0.97 1.00 0.99 0.92 0.85 0.82 0.77 0.74 0.68 0.59 0.59 0.66 0.70 0.73 0.68 0.58 0.50 0.45 0.48 0.53 0.56 0.55 0.60 0.60 0.53 0.50 0.52 0.54 0.57 0.58 0.55", "LAK, whole hole": "0.00 0.00 0.00 0.00 0.01 0.03 0.11 0.29 0.57 0.83 1.01 0.99 0.85 0.72 0.64 0.60 0.57 0.56 0.56 0.50 0.46 0.49 0.54 0.56 0.56 0.49 0.41 0.38 0.39 0.43 0.47 0.48 0.48 0.51 0.50 0.46 0.45 0.48 0.49 0.50 0.49"}, "peaks_in_eV_(and_Mb)": {"r²SCAN, whole hole": "533.3 (1.05), 539.8 (0.59), 544.6 (0.52)", "r²SCAN, half a hole": "533.6 (1.00), 539.5 (0.73), 544.2 (0.61), 547.4 (0.58)", "LAK, whole hole": "533.2 (1.03), 539.8 (0.56), 544.7 (0.51)"}, "edge_eV": {"r²SCAN, whole hole": 531.51, "r²SCAN, half a hole": 531.35, "LAK, whole hole": 531.41}, "mean_energy_eV": {"r²SCAN, whole hole": 538.82, "r²SCAN, half a hole": 538.9, "LAK, whole hole": 538.81}}, "absorption_with_the_defect": {"cross-section_in_Mb_at_every_0.5_eV_from_528_eV": {"r²SCAN, whole hole": "0.00 0.00 0.00 0.00 0.00 0.00 0.00 0.01 0.03 0.10 0.29 0.59 0.89 0.99 0.74 0.50 0.42 0.43 0.46 0.52 0.61 0.65 0.69 0.96 1.33 1.34 1.03 0.85 0.83 0.79 0.67 0.56 0.49 0.44 0.42 0.42 0.43 0.43 0.41 0.38 0.37", "r²SCAN, half a hole": "0.00 0.00 0.00 0.00 0.00 0.00 0.01 0.02 0.06 0.15 0.31 0.53 0.80 0.95 0.87 0.69 0.57 0.52 0.51 0.54 0.57 0.53 0.48 0.53 0.76 1.02 1.06 1.04 1.15 1.22 1.22 1.05 0.78 0.64 0.58 0.57 0.58 0.56 0.51 0.48 0.46", "LAK, whole hole": "0.00 0.00 0.00 0.00 0.00 0.00 0.00 0.01 0.03 0.10 0.29 0.60 0.88 0.97 0.74 0.51 0.44 0.44 0.46 0.50 0.60 0.66 0.70 0.94 1.25 1.23 0.96 0.80 0.79 0.78 0.68 0.57 0.51 0.45 0.43 0.42 0.43 0.44 0.41 0.38 0.37"}, "peaks_in_eV_(and_Mb)": {"r²SCAN, whole hole": "534.4 (1.00), 540.2 (1.40)", "r²SCAN, half a hole": "534.5 (0.95), 537.9 (0.57), 540.8 (1.08), 542.8 (1.23)", "LAK, whole hole": "534.4 (0.98), 540.2 (1.30)"}, "edge_eV": {"r²SCAN, whole hole": 532.93, "r²SCAN, half a hole": 532.83, "LAK, whole hole": 532.92}, "mean_energy_eV": {"r²SCAN, whole hole": 539.94, "r²SCAN, half a hole": 540.44, "LAK, whole hole": 539.93}}, "change_from_the_perfect_film_eV": {"edge": {"r²SCAN, whole hole": 1.42, "r²SCAN, half a hole": 1.48, "LAK, whole hole": 1.51}, "mean energy": {"r²SCAN, whole hole": 1.12, "r²SCAN, half a hole": 1.54, "LAK, whole hole": 1.12}}, "run_times": ["r²SCAN ground state, with core levels and field gradients, in VASP, 2 runs (161 to 162 atoms): 564 to 596 s each on 16 vCPUs (AMD EPYC).", "r²SCAN single point with a core hole, and its absorption at that density, in VASP, 2 runs (161 to 162 atoms): 2,241 to 2,743 s each on 16 vCPUs (AMD EPYC).", "r²SCAN single point with half a core hole, and its absorption at that density, in VASP, 2 runs (161 to 162 atoms): 2,232 to 2,697 s each on 16 vCPUs (AMD EPYC, Intel Xeon).", "LAK single point with a core hole, and its absorption at that density, in VASP, 2 runs (161 to 162 atoms): 1,861 to 2,817 s each on 16 vCPUs (AMD EPYC, Intel Xeon).", "LAK ground state, with core levels and field gradients, in VASP, 2 runs (161 to 162 atoms): 589 to 592 s each on 16 vCPUs (Intel Xeon)."]}